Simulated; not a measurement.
{"property": "how strain changes a point defect's energies", "host": "WC-type TaN", "formula": "TaN", "defect": "Re on a site of Ta", "symbol": "Re_Ta", "method": "Plane-wave PAW DFT, in a supercell of 96 sites with 5×5×4 k-points, Methfessel–Paxton smearing of 0.2 eV and the defect's own symmetry, at 0 K and without vibrations, dispersion or spin–orbit coupling. It started on that site and was rattled and relaxed, and no other site was searched. PBEsol relaxed the atoms to 0.005 eV/Å without strain, and to 0.01 at each strain of the series. r²SCAN and RPBE each moved the atoms again, without strain. Each method has its own lattice and elastic constants, and its cutoff's middle is 510 eV in PBEsol, 570 eV in r²SCAN and 510 eV in RPBE. Each relaxed cell was searched for lower electronic states of that symmetry. A strained one starts from the unstrained structure and magnetic order, so another form may come lower under strain. Dipoles come from the stress less the perfect supercell's, averaged over the defect's own symmetry.", "known_error": "On about 4×4×4 k-points the main method (PBEsol, or RPBE in Fe, Co and Ni) missed 63 measured volumes of solutes and vacancies in elemental metals by just over 25% of their mean size on average, with every clear sign right, which narrowly fails a mark that was set beforehand. It was worst in iron and for both vacancies that were checked, whose contractions came out about twice the measured ones. No compound was checked. The series' departures from straight lines depend on the k-mesh, and are unsure.", "definitions": "Strain and stress are positive in tension. The conventional cell's a lies along x and its b in the plane of x and y, and tensors are listed as xx, yy, zz, yz, xz and xy. The elastic dipole is minus the formation energy's slope in the strain, with the atoms' chemical potentials fixed. The relaxation volume is that energy's slope in the pressure, where 1 Å³ is 6.24 meV/GPa. It's the crystal's change of volume at a fixed number of sites. An atom's listed neighbours are only its nearest, and may leave out bonds that are over about a tenth longer. Under biaxial strain the crystal is a film on the named plane with a free face, and under uniaxial stress a bar along the named direction with free sides, both by linear elasticity.", "notes": ["In this host the slopes under biaxial strain or uniaxial stress may depend on the k-mesh. In three of eight repeats on a finer k-mesh in non-cubic metals, a single defect's slope under biaxial strain or uniaxial stress moved by 12 to 17%, while its volume held."], "host_crystal": {"space_group": "P-6m2", "a_b_c_Å": {"PBEsol": [2.924, 2.924, 2.871], "r²SCAN": [2.936, 2.936, 2.885], "RPBE": [2.964, 2.964, 2.913]}, "volume_per_atom_Å3": {"PBEsol": 10.63, "r²SCAN": 10.77, "RPBE": 11.08}, "bulk_modulus_GPa": {"PBEsol": 359, "r²SCAN": 356, "RPBE": 319}, "elastic_constants_in_PBEsol_GPa": {"C11": 666, "C12": 216, "C13": 156, "C33": 852, "C44": 254, "C66": 225}}, "structure_in_PBEsol": {"point_group_within_0.04_Å": "-6m2", "in_words": "One Re has 6 N at 2.20 Å, and lies on a site of Ta, which in the perfect crystal has 6 neighbours at a mean 2.22 Å.", "nearest_atoms_Å": ["Re 0.00 0.00 0.00", "N 0.00 1.68 -1.42", "N 1.45 -0.84 -1.42", "N -1.45 -0.84 -1.42", "N 0.00 1.68 1.42", "N 1.45 -0.84 1.42", "N -1.45 -0.84 1.42"]}, "Bader_charges_and_volumes_in_PBEsol": "Re +0.93 e and 13.3 Å³; the perfect host's N -1.57 e and 9.6 Å³; the perfect host's Ta +1.57 e and 11.6 Å³", "elastic_dipole_eV": {"PBEsol": [-4.2, -4.2, -7.0, 0.0, 0.0, 0.0], "r²SCAN": [-4.4, -4.4, -6.2, 0.0, 0.0, 0.0], "RPBE": [-3.8, -3.8, -6.1, 0.0, 0.0, 0.0]}, "relaxation_volume_Å3": {"PBEsol": -2.3, "r²SCAN": -2.2, "RPBE": -2.3}, "slopes_of_the_formation_energy": {"meV_per_%_of_biaxial_strain": {"(0 0 1)": {"PBEsol": 59, "r²SCAN": 67, "RPBE": 56}}, "meV_per_%_of_strain_under_uniaxial_stress": {"[1 0 0]": {"PBEsol": 21, "r²SCAN": 24, "RPBE": 20}}}, "agreement_of_the_methods": "Each of the defect's volumes and slopes has 3 methods. Of the 3 that aren't close to zero, they agree on every sign, and their range is a median 17% of the largest size.", "series_in_PBEsol": {"hydrostatic_pressure": {"volume_change_%": [-1.5, 0.0, 1.5], "pressure_GPa": [5.57, 0.0, -5.19], "defect": {"change_in_formation_energy_meV": [-77, 0, 74], "mean_distance_from_Re_to_its_6_nearest_N_Å": [2.187, 2.198, 2.21]}}, "biaxial_strain_on_(0 0 1)": {"strain_%": [-2.0, -1.0, 0.0, 1.0, 2.0], "stress_GPa": [-17.87, -8.59, 0.0, 7.93, 15.24], "volume_change_per_unit_strain": 1.63, "defect": {"change_in_formation_energy_meV": [-131, -62, 0, 54, 100], "mean_distance_from_Re_to_its_6_nearest_N_Å": [2.177, 2.187, 2.198, 2.21, 2.221]}}, "uniaxial_stress_along_[1 0 0]": {"strain_%": [-1.0, 0.0, 1.0], "stress_GPa": [-6.01, 0.0, 5.63], "volume_change_per_unit_strain": 0.58, "defect": {"change_in_formation_energy_meV": [-13, 0, 28], "mean_distance_from_Re_to_its_6_nearest_N_Å": [2.194, 2.198, 2.202]}}}, "run_times": ["PBEsol relaxation, in the DFT code (96 atoms): 24 s on 32 vCPUs (AMD EPYC).", "PBEsol relaxation and search for lower states of the perfect supercell, in the DFT code (96 atoms): 102 s on 32 vCPUs (AMD EPYC).", "PBEsol relaxation and search for lower states, in the DFT code (96 atoms): 498 s on 32 vCPUs (Intel Xeon).", "PBEsol relaxations and searches for lower states under strain of the perfect supercell, in the DFT code, 3 runs (96 atoms): 244 to 500 s each on 32 vCPUs (AMD EPYC).", "PBEsol relaxations and searches for lower states under strain, in the DFT code, 3 runs (96 atoms): 665 to 1,928 s each on 32 vCPUs (AMD EPYC, Intel Xeon).", "r²SCAN relaxation and search for lower states of the perfect supercell, in the DFT code (96 atoms): 177 s on 32 vCPUs (AMD EPYC).", "r²SCAN relaxation and search for lower states, in the DFT code (96 atoms): 843 s on 32 vCPUs (Intel Xeon).", "RPBE relaxation and search for lower states of the perfect supercell, in the DFT code (96 atoms): 99 s on 32 vCPUs (AMD EPYC).", "RPBE relaxation and search for lower states, in the DFT code (96 atoms): 421 s on 32 vCPUs (AMD EPYC)."]}